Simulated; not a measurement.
{"formula": "SnO2", "space_group": "Pbcn", "property": "point defect", "of": {"defect": "Yb on Sn's site"}, "method": {"name": "r²SCAN supercell at one k-point, searched from several starting structures in PBEsol, corrected for its size, and set against HSE06's band edges", "program": "VASP 6.6.1, with our DFT code for the band edges and the permittivity, and pydefect 0.10.1 for the correction", "known_error": "Levels of a 4f shell weren't checked against measurement, but in r²SCAN Eu's lay 1.1 and 2.9 eV nearer the valence band, in two crystals, than an empirical model of spectra puts them; formation energies were 0.5 eV off for Schottky and Frenkel pairs, nearly all in halides, and a like calculation of neutral oxygen vacancies was 0.8 eV off."}, "notes": ["Charges from +4 to −2 were calculated, in a supercell of 96 atoms whose images lie 11.1 Å apart. There, at one mean-value k-point, away from Γ, VASP relaxed 29 defect structures with PBEsol, and then, with r²SCAN, the best at each charge that the defect held. A relaxation stops, often at its first step in the second functional, once it is predicted to gain under 4 meV more in the first or 8 meV in the second, and that gain is counted. One that runs out of steps may have up to 50 meV left. The size correction (after Kumagai and Oba) uses a static permittivity of 11.4 to 12.0 by axis.", "Each charge's spin was chosen at a k-point that splits degenerate levels, and in PBEsol unless another came close there, so a higher one may be the true one. Only the nearest neighbours are listed, so longer bonds may be left out.", "The remaining notes are on the crystal's structure and ground state.", "The gap of an oxide of Zn, Cd, In or tetravalent Sn in r²SCAN is often half the real one."], "caution": "Some of these results are doubtful; see the notes after them.", "structure": {"cell": {"a": 4.731, "b": 5.745, "c": 5.239}, "sites": [["Sn", "4c", 0, 0.1651, 0.25], ["O", "8d", 0.2298, 0.1077, 0.5789]], "relaxed_in": "r²SCAN", "starting_structure": "a calculated one from the Open Quantum Materials Database"}, "values": {"stable_charges": null, "transition_levels": null, "formation_energy_with_fermi_level_at_valence_band_top_eV": null, "formation_energy_with_fermi_level_in_mid_gap_eV": null}, "ground_state": {"method": "r²SCAN", "program": "our DFT code", "energy_above_hull_meV_per_atom": 17, "magnetic_order": "none"}, "notes_on_the_results": {"notes": ["The band edges are HSE06's, by our DFT code, 3.1 eV apart. Aligned by the mean electrostatic potential, HSE06's valence-band top lies 0.89 eV below r²SCAN's, and its conduction-band bottom 0.14 eV above r²SCAN's, whose gap is 2.10 eV with the supercell's settings. These values leave out spin–orbit coupling, which hardly changes the ground state's gap. Unless it is said below, a deep level stays put while those edges move, so its depth changes by that edge's shift.", "The defect's levels aren't settled, since at a charge of 0 a run didn't finish or didn't settle.", "The study goes on without counting those runs of the defect, so none of the numbers below is settled. As the Fermi level rises through the gap, the defect's charge goes from +3 to +1, then 0, then −1. (+3/+1) lies 0.17 eV above the valence-band top and 2.96 eV below the conduction-band bottom. It takes more than one electron at once (negative U), and there the charge +2 lies 1.18 eV higher. (+1/0) lies 0.78 eV above the valence-band top and 2.35 eV below the conduction-band bottom. (0/−1) lies 1.54 eV above the valence-band top and 1.59 eV below the conduction-band bottom. But one of the defect's orbitals is on the border between those that move with their band edge and those that don't, which leaves its level (+3/+1) unsettled.", "At a charge of −1, with one unpaired electron and 95% of the atoms' spin on one Yb, it has 6 O at 2.13 to 2.25 Å, where Sn had 6 O at 2.04 to 2.11 Å. At a charge of 0, with two unpaired electrons and 56% of the atoms' spin on one Yb, it has 6 O at 2.09 to 2.22 Å, where Sn had 6 O at 2.04 to 2.11 Å. At a charge of +1, with three unpaired electrons and 37% of the atoms' spin on one Yb, it has 6 O at 2.08 to 2.24 Å, where Sn had 6 O at 2.04 to 2.11 Å. At a charge of +3, with three unpaired electrons and 49% of the atoms' spin on one Yb and one O, it has 6 O at 2.03 to 2.38 Å, where Sn had 6 O at 2.04 to 2.11 Å, and one O atom has moved 1.5 Å off its site, and two O have formed a bond of 1.46 Å.", "Formation energy, not settled: 2.14 eV with the Fermi level in mid-gap (1.04 eV at the valence-band top and 0.57 eV at the conduction-band bottom), under the conditions of growth that favour the defect most, with chemical potentials, counted from the elements at 0 K, of −7.29 eV for Yb and −3.36 eV for Sn, in equilibrium with O₂ gas at 1000 K and 1 bar and solid Yb₂Sn₂O₇ from the Materials Project.", "At a charge of 0 the defect can capture an electron from the conduction-band bottom, which frees 1.59 eV. Its luminescence isn't settled, since its levels aren't, so these numbers are only for information. The atoms then move, by 0.7 amu^½ Å in mass-weighted distance, and give 0.43 eV to phonons, so the emission peaks at 1.16 eV. Of that relaxation, 0.26 eV is the correction for the cell's size, mostly for the ions' polarisation beyond it. The motion and its forces are only those within the cell. By the forces that set off that motion, the phonons' mean energy is 75 meV, and so the Huang–Rhys factor is 5.7. That makes the band 0.42 eV wide at half its height in the cold, and 0.44 eV at 300 K. The two states' parabolas cross 0.79 eV up, which is the classical barrier to capture without light. Any error in HSE06's gap passes into these energies.", "At a charge of 0 and −2 at least one starting structure didn't settle, or rearranged the whole cell, and is left out. Where Yb has a partly filled d or f shell, its levels are less sure, since r²SCAN misplaces such a shell. Spin–orbit coupling is left out, though it is strong in the f shell of Yb. That near the valence-band top, and at so high a charge, (+3/+1) may not lie in the gap at all, given the error of the correction for the cell's size.", "The remaining notes are on the crystal's structure and ground state.", "The crystal lies 17 meV per atom above another structure of this formula, one from the Materials Project in space group P4_2/mnm."]}, "run_times": {"this_property": ["Our DFT code, r²SCAN single point (12 atoms, 72 k-points): 7 s on 4 vCPUs (Intel Xeon Platinum 8488C).", "Our DFT code, HSE06 single point with band energies (12 atoms, 64 k-points, bands at 2 k-points): 21 s on 16 vCPUs (Intel Xeon 6975P-C).", "Our DFT code, r²SCAN single point with band energies (12 atoms, 128 k-points, bands at 4 k-points): 5 s on 4 vCPUs (AMD EPYC).", "Our DFT code, r²SCAN DFPT Γ-point phonons, permittivity and Born charges with their ground state (12 atoms, 120 k-points, further k-points of its own for the field's response): 2.6 min on 4 vCPUs (Intel Xeon 6975P-C).", "pydefect, finite-size charge corrections, 31 runs: 2 to 3 s each on 4 vCPUs, summing to 74 s.", "Its runs, timed or not, include those on the perfect crystal, and any on an element, but not those behind its hull of competing phases."]}}